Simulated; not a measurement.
{"formula": "PbO2", "space_group": "Pnma", "property": "surface energy and work function", "of": {"face": "(1 0 1)", "termination": "O, with Pb at 0.94 Å beneath it as cut"}, "method": {"name": "r²SCAN on a slab", "program": "dft", "known_error": "In our r²SCAN tests, work functions were 0.2 eV too low on average and up to 0.7 (37 faces of 16 crystals), and five elements' mean surface energies within 21% of measurement; compounds' are untested."}, "notes": ["The surface stress is rough: in our test on one face of a metal, it went from 0.8 to 1.9 N/m with the mesh and the thickness.", "The cut isn't flat, but goes round some atoms.", "The cut breaks 11.6 Pb–O (2.21 to 2.29 Å) bonds per nm², for the two new faces together.", "The slab is bare and stoichiometric. A learned potential (PET-OMat) chose its cut and starting positions, from which r²SCAN relaxed it. A reconstruction may have been missed, and no other thickness was tried.", "The values leave out spin–orbit coupling."], "caution": "Some of these results are doubtful; see the notes after them.", "values": {"surface_energy_J_per_m2": 0.52, "work_function_eV": null, "tensile_surface_stress_averaged_over_directions_N_per_m": 2.7, "outer_atoms_move_out_from_slab_middle_A": {"O": 0.29}}, "structure": {"cell": {"a": 8.089, "b": 3.512, "c": 5.632}, "sites": [["Pb", "4c", 0.1642, 0.25, 0.1501], ["O", "4c", 0.3641, 0.25, 0.8819], ["O", "4c", 0.39, 0.25, 0.3957]], "relaxed_in": "r²SCAN", "starting_structure": "a calculated one from the Materials Project", "slab": {"atoms": 36, "thickness_A": 13.9, "surface_cell": {"a": 3.51, "b": 9.86, "gamma": 90.0}}}, "ground_state": {"method": "r²SCAN", "program": "dft", "energy_above_hull_meV_per_atom": 65, "magnetic_order": "none"}, "notes_on_the_results": {"notes": ["The crystal has next to no gap, but the slab has one of 0.40 eV, and its Fermi level is taken at the middle of that. So its levels are unreliable, and aren't given as values.", "The remaining notes are on the crystal's structure and ground state.", "The crystal lies 65 meV per atom above another structure of this formula, a measured one (COD 9014175) in space group P4_2/mnm.", "The ground state's bands, in r²SCAN, touch or overlap only slightly, and that functional can close a real gap."]}, "run_times": {"this_property": ["The learned potential PET-OMat, first guess at the structure, which DFT may not use (12 atoms): 18 s on 4 vCPUs (AMD EPYC).", "The learned potential PET-OMat, screening and relaxations of candidate slabs, 3 runs (at most 112 atoms): from 24 s (1 face) to 5.3 min (14 faces) on 16 vCPUs, summing to 6.3 min.", "r²SCAN relaxation in a fixed cell (36 atoms, 44 k-points, cell with vacuum, 4 steps): 4 s on one H100 GPU.", "r²SCAN relaxation in a fixed cell, 2 runs (24 atoms, cell with vacuum): 25 s (77 k-points, 5 steps) and 39 s (55 k-points, 6 steps) on 16 vCPUs (AMD EPYC).", "r²SCAN single point, 4 runs: from 67 s (12 atoms, 1,344 k-points) to 2.5 min (36 atoms, 96 k-points, cell with vacuum) on 4 vCPUs (Intel Xeon), summing to 6.2 min.", "r²SCAN single point, 2 runs (24 atoms, cell with vacuum): 29 s (160 k-points) and 42 s (112 k-points) on 16 vCPUs (AMD EPYC).", "r²SCAN single point with band energies (36 atoms, 96 k-points, bands at 23 k-points, cell with vacuum): 3.1 min on 4 vCPUs (Intel Xeon 6975P-C).", "r²SCAN single point with band energies (24 atoms, 112 k-points, bands at 28 k-points, cell with vacuum): 28 s on 16 vCPUs (AMD EPYC).", "Together these used 3.0 vCPU-hours and 4 s of an H100.", "These runs were for 3 cuts of its faces together."]}}